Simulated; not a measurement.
{"material": "Ag₃In on diamond(001)", "family": "contacts to diamond", "design": {"semiconductor": "diamond", "face": "(001)", "contact": "Ag3In", "termination": null}, "name": "Ag₃In on diamond(001)", "semiconductor": "diamond", "semiconductor_face": "(001)", "contact": "Ag3In", "contact_structure": "relaxed from COD 1510013", "contact_space_group": "Pm-3m", "spin": "none, so any magnetic order is left out", "terminating_element": null, "segregated_element": null, "method": "Periodic cells of alternating semiconductor and contact, each with two interfaces and its own orientation of the contact, which takes the strain. The learned potential PET-MAD chose each cell's endings and arrangement. Our DFT code then relaxed all but the semiconductor's middle in r²SCAN (PAW, 480 eV). A barrier joins r²SCAN's Fermi level to the bulk's HSE06 band edges through the electrostatic potential in that middle, with spin–orbit coupling in the valence edge. It and the interface energy are means of the cell's two interfaces. The interface energy is against the bulk semiconductor and the strained contact, whose strain energy is the learned potential's, at the chemical potentials given, which are in the middle of any range that is left free, and against the pure element for any added atoms. That with no reservoir has each cell at the potentials that favour it least, of those that the two crystals allow. A relaxation has settled once its forces are under 0.12 eV/Å and the next step promises under 0.03 eV, or once they are under 0.35 eV/Å and two steps have gained under 0.03 eV.", "check_against_measurements": {"summary": "This method failed its comparison with measurements on such contacts. Against published hole barriers of 38 contacts on bare or terminated diamond, it was 0.62 eV off (root mean square), and 0.31 eV too high on average. The difference between two contacts or terminations was 0.66 eV off, which ties with the 0.67 eV of predicting none. Compounds and interface energies are unchecked. That comparison came before terminated faces were made to keep their order, and a rerun of most of those cases was no better. The calculated gap is 5.30 eV, against a measured 5.47 (as quoted by Baumann and Nemanich, Journal of Applied Physics 83, 2072, 1998). So these values are this method's, and aren't known to be a real contact's.", "properties": {}}, "notes": ["with one cell, the barrier is that of the arrangement found, and another search could give a different one", "every interface is clean and at 0 K; the search lets the outer 3 to 4 Å of each crystal mix, which for a reactive metal can take up most or all of the contact, as that may be only 11 Å thick", "the search is short and can miss the lowest arrangement, and the barriers have no image lowering or band bending", "the k-mesh is shifted to leave out the zone's centre, so states at a band's very edge aren't sampled; a negative barrier means that the Fermi level lies in the band, and its size is rough", "VASP supplied the band edges' small steps from the k-mesh to the true extrema, and the spin–orbit shift"], "electron_barrier_eV": 4.32, "hole_barrier_eV": 0.98, "hse06_band_gap_eV": 5.3, "interface_energy_J_per_m2": 4.68, "interface_energy_with_no_reservoir_J_per_m2": 4.71, "values_are": "means over the cells", "cells_without_a_result": 0, "barrier_standard_error_eV": 0.14, "barrier_standard_error_is": "from the 0.14 eV by which such a contact's cells usually scatter", "chemical_potentials_against_the_elements_eV": {"C": 0.0, "Ag": -0.03, "In": -0.08}, "cells": [{"contact_face": "(100)", "contact_strains_percent": [-4.9, -4.9], "area_angstrom2": 31.7, "formula": "C90Ag20In8", "electron_barrier_eV": 4.32, "hole_barrier_eV": 0.98, "interface_energy_J_per_m2": 4.68, "k_mesh": [6, 6, 1], "largest_force_eV_per_angstrom": 0.262, "relaxation_settled": true, "thickest_mixed_layer_angstrom": 0.0, "contact_atoms": 28, "contact_atoms_over_3.6_angstrom_from_the_semiconductors": 20, "structure_from_the_learned_potential": {"lattice_angstrom": [[2.518, 5.035, 0.0], [-5.035, 2.518, 0.0], [1.262, 2.489, 32.706]], "species": ["Ag", "Ag", "Ag", "Ag", "Ag", "Ag", "In", "In", "C", "C", "C", "C", "C", "C", "C", "C", "C", "C", "C", "C", "C", "C", "C", "C", "C", "C", "C", "C", "C", "C", "C", "C", "C", "C", "C", "C", "C", "C", "C", "C", "C", "C", "C", "C", "C", "C", "C", "C", "C", "C", "C", "C", "C", "C", "C", "C", "C", "C", "C", "C", "C", "C", "C", "C", "C", "C", "C", "C", "C", "C", "C", "C", "C", "C", "C", "C", "C", "C", "C", "C", "C", "C", "C", "C", "C", "C", "C", "C", "C", "C", "C", "C", "C", "C", "C", "C", "C", "C", "In", "In", "Ag", "Ag", "Ag", "Ag", "Ag", "Ag", "Ag", "In", "Ag", "In", "Ag", "Ag", "Ag", "Ag", "Ag", "In", "Ag", "In"], "cartesian_positions_angstrom": [[-1.242, 6.317, -12.496], [-2.555, 3.83, -12.434], [1.274, 5.053, -12.16], [-0.04, 2.563, -12.089], [-1.132, 4.781, -10.186], [-3.901, 2.793, -10.182], [1.439, 3.427, -9.708], [-1.442, 1.62, -9.704], [1.268, 5.052, -8.048], [-1.244, 4.537, -7.943], [-3.777, 3.023, -7.944], [-1.242, 2.974, -7.885], [-3.781, 4.589, -7.886], [0.037, 4.974, -7.201], [-0.018, 0.06, -7.198], [-2.503, 4.936, -7.126], [-2.522, 2.62, -7.124], [0.004, 2.518, -7.094], [-2.544, 1.274, -6.304], [-2.493, 6.278, -6.306], [-0.07, 1.269, -6.198], [0.075, 3.765, -6.2], [-2.507, 3.78, -6.123], [-1.263, 6.294, -5.394], [-1.294, 1.256, -5.353], [1.296, 3.776, -5.349], [-3.79, 3.775, -5.315], [-1.227, 3.771, -5.305], [-3.787, 2.509, -4.454], [-1.25, 5.045, -4.454], [1.258, 5.037, -4.454], [-3.772, 5.037, -4.442], [-1.262, 2.506, -4.442], [0.0, 5.036, -3.561], [-2.518, 2.518, -3.561], [-2.518, 5.036, -3.561], [0.0, 0.0, -3.561], [0.0, 2.518, -3.561], [0.0, 6.294, -2.67], [-2.518, 3.777, -2.67], [-2.518, 6.294, -2.67], [0.0, 1.259, -2.67], [0.0, 3.777, -2.67], [1.259, 3.777, -1.78], [-1.259, 1.259, -1.78], [-1.259, 3.777, -1.78], [-1.259, 6.294, -1.78], [-3.777, 3.777, -1.78], [1.259, 5.036, -0.89], [-1.259, 2.518, -0.89], [-1.259, 5.036, -0.89], [-3.777, 2.518, -0.89], [1.259, 2.518, -0.89], [-2.518, 5.036, 0.0], [0.0, 0.0, 0.0], [0.0, 2.518, 0.0], [0.0, 5.036, 0.0], [-2.518, 2.518, 0.0], [-2.518, 6.294, 0.89], [0.0, 1.259, 0.89], [0.0, 3.777, 0.89], [-2.518, 1.259, 0.89], [-2.518, 3.777, 0.89], [-1.259, 3.777, 1.78], [-1.259, 6.294, 1.78], [-3.777, 3.777, 1.78], [1.259, 3.777, 1.78], [-1.259, 1.259, 1.78], [-1.259, 5.036, 2.67], [-3.777, 2.518, 2.67], [1.259, 2.518, 2.67], [1.259, 5.036, 2.67], [-1.259, 2.518, 2.67], [0.0, 2.518, 3.561], [0.0, 5.036, 3.561], [-2.518, 2.518, 3.561], [-2.518, 5.036, 3.561], [0.0, 0.0, 3.561], [-2.539, 6.297, 4.421], [-2.499, 1.257, 4.42], [-0.04, 3.775, 4.454], [0.032, 1.26, 4.452], [-2.513, 3.776, 4.489], [-1.259, 6.299, 5.247], [-1.188, 1.248, 5.309], [1.177, 3.782, 5.311], [-3.747, 3.762, 5.408], [-1.284, 3.789, 5.418], [1.253, 5.032, 6.203], [-1.272, 5.14, 6.243], [-3.763, 2.42, 6.243], [1.225, 2.574, 6.305], [-1.238, 2.453, 6.306], [0.01, 5.486, 6.989], [-2.529, 7.105, 6.988], [-2.538, 5.535, 7.048], [-2.509, 2.012, 7.054], [-0.005, 2.518, 7.148], [-0.198, 4.127, 8.803], [0.181, 0.902, 8.804], [-2.651, 5.303, 9.289], [-2.393, 2.242, 9.294], [1.231, 5.062, 11.185], [0.018, 2.521, 11.258], [-1.288, 6.318, 11.54], [-2.502, 3.776, 11.598], [-1.864, 1.883, 13.665], [-0.607, 4.414, 13.67], [-3.17, 5.686, 13.667], [-4.424, 3.16, 13.674], [-1.264, 6.301, 15.902], [1.257, 5.051, 15.903], [0.007, 2.53, 15.903], [-2.514, 3.779, 15.902], [-1.864, 1.879, 18.143], [-0.61, 4.413, 18.138], [-3.172, 5.687, 18.142], [-4.421, 3.159, 18.132]]}, "structure_relaxed_in_r2scan": {"lattice_angstrom": [[2.518, 5.035, 0.0], [-5.035, 2.518, 0.0], [1.265, 2.526, 33.034]], "species": ["Ag", "Ag", "Ag", "Ag", "Ag", "Ag", "In", "In", "C", "C", "C", "C", "C", "C", "C", "C", "C", "C", "C", "C", "C", "C", "C", "C", "C", "C", "C", "C", "C", "C", "C", "C", "C", "C", "C", "C", "C", "C", "C", "C", "C", "C", "C", "C", "C", "C", "C", "C", "C", "C", "C", "C", "C", "C", "C", "C", "C", "C", "C", "C", "C", "C", "C", "C", "C", "C", "C", "C", "C", "C", "C", "C", "C", "C", "C", "C", "C", "C", "C", "C", "C", "C", "C", "C", "C", "C", "C", "C", "C", "C", "C", "C", "C", "C", "C", "C", "C", "C", "In", "In", "Ag", "Ag", "Ag", "Ag", "Ag", "Ag", "Ag", "In", "Ag", "In", "Ag", "Ag", "Ag", "Ag", "Ag", "In", "Ag", "In"], "cartesian_positions_angstrom": [[-1.248, 6.301, -12.529], [-2.52, 3.789, -12.483], [1.267, 5.036, -12.174], [-0.005, 2.524, -12.062], [-1.124, 4.724, -10.221], [-3.908, 2.833, -10.222], [1.479, 3.433, -9.715], [-1.476, 1.602, -9.718], [1.265, 5.037, -8.03], [-1.249, 4.522, -7.954], [-3.784, 3.02, -7.956], [-1.249, 2.952, -7.873], [-3.782, 4.592, -7.869], [0.021, 4.976, -7.198], [-0.018, 0.062, -7.192], [-2.504, 4.939, -7.126], [-2.528, 2.613, -7.125], [-0.003, 2.515, -7.09], [-2.536, 1.276, -6.303], [-2.489, 6.278, -6.306], [-0.064, 1.27, -6.199], [0.063, 3.765, -6.2], [-2.519, 3.777, -6.128], [-1.255, 6.29, -5.385], [-1.289, 1.259, -5.346], [1.29, 3.775, -5.347], [-3.797, 3.781, -5.31], [-1.243, 3.778, -5.305], [-3.785, 2.515, -4.46], [-1.249, 5.042, -4.446], [1.258, 5.035, -4.452], [-3.772, 5.036, -4.438], [-1.262, 2.516, -4.441], [0.0, 5.036, -3.561], [-2.518, 2.518, -3.561], [-2.518, 5.036, -3.561], [0.0, 0.0, -3.561], [0.0, 2.518, -3.561], [0.0, 6.294, -2.67], [-2.518, 3.777, -2.67], [-2.518, 6.294, -2.67], [0.0, 1.259, -2.67], [0.0, 3.777, -2.67], [1.259, 3.777, -1.78], [-1.259, 1.259, -1.78], [-1.259, 3.777, -1.78], [-1.259, 6.294, -1.78], [-3.777, 3.777, -1.78], [1.259, 5.036, -0.89], [-1.259, 2.518, -0.89], [-1.259, 5.036, -0.89], [-3.777, 2.518, -0.89], [1.259, 2.518, -0.89], [-2.518, 5.036, 0.0], [0.0, 0.0, 0.0], [0.0, 2.518, 0.0], [0.0, 5.036, 0.0], [-2.518, 2.518, 0.0], [-2.518, 6.294, 0.89], [0.0, 1.259, 0.89], [0.0, 3.777, 0.89], [-2.518, 1.259, 0.89], [-2.518, 3.777, 0.89], [-1.259, 3.777, 1.78], [-1.259, 6.294, 1.78], [-3.777, 3.777, 1.78], [1.259, 3.777, 1.78], [-1.259, 1.259, 1.78], [-1.259, 5.036, 2.67], [-3.777, 2.518, 2.67], [1.259, 2.518, 2.67], [1.259, 5.036, 2.67], [-1.259, 2.518, 2.67], [0.0, 2.518, 3.561], [0.0, 5.036, 3.561], [-2.518, 2.518, 3.561], [-2.518, 5.036, 3.561], [0.0, 0.0, 3.561], [-2.535, 6.296, 4.419], [-2.499, 1.258, 4.42], [-0.031, 3.777, 4.463], [0.033, 1.257, 4.461], [-2.518, 3.777, 4.5], [-1.258, 6.292, 5.244], [-1.195, 1.248, 5.311], [1.195, 3.786, 5.315], [-3.749, 3.766, 5.419], [-1.281, 3.79, 5.415], [1.261, 5.038, 6.206], [-1.271, 5.13, 6.238], [-3.764, 2.421, 6.237], [1.243, 2.58, 6.308], [-1.235, 2.457, 6.303], [0.007, 5.474, 6.978], [-2.522, 7.119, 6.984], [-2.524, 5.547, 7.063], [-2.504, 2.011, 7.06], [0.004, 2.521, 7.14], [-0.213, 4.126, 8.825], [0.228, 0.92, 8.825], [-2.644, 5.36, 9.328], [-2.376, 2.208, 9.327], [1.262, 5.046, 11.166], [0.012, 2.524, 11.278], [-1.254, 6.311, 11.584], [-2.503, 3.788, 11.628], [-1.808, 1.87, 13.636], [-0.628, 4.441, 13.811], [-3.207, 5.71, 13.636], [-4.386, 3.139, 13.811], [-1.254, 6.307, 16.063], [1.267, 5.055, 16.065], [0.015, 2.534, 16.063], [-2.506, 3.786, 16.063], [-1.808, 1.87, 18.496], [-0.63, 4.442, 18.318], [-3.206, 5.712, 18.494], [-4.385, 3.141, 18.319]]}}], "run_times": ["structure search with the learned potential PET-MAD (118 atoms): 489 s on 16 vCPUs (Intel Xeon).", "r²SCAN relaxation in our DFT code (118 atoms): 97 s on 16 vCPUs (AMD EPYC).", "r²SCAN single point in our DFT code (118 atoms): 166 s on 16 vCPUs (AMD EPYC)."]}